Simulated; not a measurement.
{"material": "amorphous B₅₃Mg₄₇ oxynitride with 45% N", "nominal_atomic_percent": {"B": 26.07, "Mg": 23.12, "N": 22.86, "O": 27.94}, "how_its_cells_were_made": "The learned potential PET-MAD-S 1.6 cooled 6 melts of about 101 atoms (starting temperature 2700 to 3400 K) at 75 to 93 K/ps, with its pressure corrected to DFT's, to 45% of their starting temperature, and then to 300 K in a few ps. VASP, in r²SCAN+rVV10 without spin, then relaxed each glass's atoms and volume at 0 K. Springs kept the hot anions from pairing. So fast a quench leaves more disorder than a real glass has, and the composition may really crystallise or unmix.", "caution": "Some of these results are doubtful; see the notes after them.", "cell": "Number 5 of 6. One cell's values scatter about the glass's.", "atoms_in_the_cell": {"B": 25, "Mg": 23, "N": 23, "O": 26}, "structure": {"method": "A learned potential's quench, last relaxed in r²SCAN+rVV10 by our DFT code.", "cubic_cell_side_angstrom": 10.19, "positions_angstrom": {"B": [[9.34, 5.51, 2.67], [5.52, 0.56, 7.14], [1.84, 2.66, 1.64], [0.7, 0.51, 7.6], [8.21, 3.93, 7.71], [6.7, 5.12, 6.23], [6.42, 2.31, 3.11], [3.26, 4.01, 6.0], [4.39, 9.24, 1.21], [6.52, 4.74, 3.94], [4.86, 6.62, 7.21], [4.98, 6.72, 0.57], [3.9, 3.1, 0.88], [0.33, 4.82, 7.68], [0.63, 0.38, 2.22], [4.27, 8.74, 3.57], [7.64, 1.61, 6.93], [7.67, 1.61, 1.19], [7.0, 9.8, 5.34], [8.89, 9.77, 6.93], [7.49, 7.69, 0.44], [1.11, 1.92, 4.09], [4.91, 8.65, 5.99], [5.34, 6.66, 4.79], [2.51, 6.58, 1.65]], "Mg": [[9.51, 3.08, 2.07], [0.28, 1.47, 9.82], [6.82, 7.5, 2.88], [3.66, 1.36, 3.36], [9.02, 7.72, 4.81], [5.0, 1.21, 9.6], [1.41, 5.72, 4.53], [1.94, 8.83, 0.26], [2.82, 6.4, 8.96], [9.27, 3.83, 5.24], [8.83, 0.65, 4.1], [5.12, 3.95, 8.12], [4.15, 4.71, 3.15], [9.67, 8.09, 1.56], [1.58, 9.2, 4.63], [6.61, 10.05, 2.48], [0.74, 8.07, 7.1], [7.87, 0.63, 9.22], [2.39, 3.27, 8.89], [2.76, 1.45, 6.62], [0.18, 4.81, 10.15], [7.67, 5.86, 9.11], [3.55, 9.15, 8.37]], "N": [[7.5, 9.11, 4.2], [1.08, 1.71, 2.58], [5.0, 8.71, 2.31], [9.3, 4.53, 8.42], [3.65, 6.57, 0.69], [6.52, 1.39, 7.81], [5.77, 5.99, 3.63], [3.81, 9.78, 0.17], [6.02, 3.64, 3.21], [5.69, 9.9, 5.99], [5.61, 6.08, 6.09], [9.58, 0.21, 8.08], [4.68, 7.97, 4.72], [4.34, 3.11, 9.84], [6.3, 6.87, 0.29], [3.46, 3.29, 7.08], [7.44, 4.68, 5.08], [7.81, 1.85, 2.59], [4.57, 8.01, 7.2], [8.06, 0.47, 6.07], [3.23, 2.94, 2.06], [1.17, 3.11, 0.49], [6.97, 4.63, 7.62]], "O": [[4.46, 5.79, 8.23], [4.25, 0.64, 7.72], [9.1, 4.96, 1.43], [10.05, 4.7, 3.54], [1.92, 8.12, 8.65], [3.08, 4.66, 4.92], [1.35, 10.03, 6.54], [0.17, 9.72, 3.22], [1.34, 7.25, 1.23], [9.02, 8.45, 6.68], [0.84, 7.51, 5.18], [3.2, 9.61, 3.68], [1.49, 1.48, 8.24], [6.61, 0.9, 0.6], [2.57, 5.95, 2.83], [8.94, 6.8, 2.98], [2.3, 1.78, 4.73], [0.58, 10.08, 0.92], [10.1, 2.11, 4.67], [1.43, 5.1, 8.55], [5.55, 1.26, 3.31], [0.45, 4.83, 6.33], [8.44, 2.73, 6.98], [8.64, 7.36, 9.95], [8.7, 1.91, 0.32], [7.68, 8.67, 1.4]]}}, "density": {"method": "The volume that VASP's r²SCAN+rVV10 gave after the learned potential's quench.", "known_error": "It was 4% from the measured density (root mean square) in 45 oxide glasses and dense films.", "g_per_cm3": 2.46}, "thermal_conductivity": {"method": "Calculated by the harmonic theory of Allen and Feldman, in r²SCAN+rVV10 without spin, by our plane-wave PAW DFT code. That relaxed the cell's atoms again at its volume, to 0.003 eV/Å, and found its force constants by perturbation theory, at 500 eV and Γ. They were interpolated to 4×4×4 wavevectors, with the long-ranged forces of the Born charges. A mode's diffusivity sums its couplings to the others by the heat flux, and we gave that sum's delta function a Gaussian's standard deviation of 1.7 meV, which is four spacings of the lower half of the modes. The modes have Bose–Einstein statistics, and the structure is frozen at every temperature. Anharmonicity, the long free paths of sound waves, any electrons' heat and a film's interfaces are left out.", "known_error": "It usually reads low, and it failed its check on films. For about 55 bulk oxide glasses at room temperature, it gave a median 0.8 of the measured value, and 0.65 to 1.1 for eight in ten. About a quarter of those were measured as diffusivities, which we multiplied by our own heat capacities. For 19 oxide and nitride films the median was 0.8 too, but that range was 0.5 to 1.6, and it predicted the changes between one laboratory's films no better than assuming none. In–Zn and In–Ga–Zn oxides read 0.45 to 0.75, and no oxide of Hf or Zr could be checked. Other temperatures are nearly unchecked, and the cold values can be much lower still, as Si₃N₄'s was at 100 K.", "at_300_k_w_per_m_k": 1.01, "along_x_y_and_z_at_300_k_w_per_m_k": [1.01, 0.956, 1.06], "by_temperature_w_per_m_k": {"100 K": 0.479, "150 K": 0.695, "200 K": 0.841, "250 K": 0.94, "300 K": 1.01, "400 K": 1.1, "500 K": 1.16, "600 K": 1.2}}, "dielectric_response": {"method": "Perturbation theory in r²SCAN+rVV10 by our DFT code, on a shifted 2×2×2 mesh, with the ions' part from the harmonic modes at Γ. One soft mode can dominate that part in a cell.", "known_error": "These weren't themselves checked against measurements. In 356 oxide cells both constants were a median 2% above those of a method in VASP, whose static constant erred by about 25% against measured oxides. That one was 1.6 to 1.8 times too high for five of nine films with much La or Zr, and only 0.4 to 0.6 of the four highest measured constants, those of Nb₂O₅, SrTa₂O₆, LaLuO₃ and a bismuth borate.", "electronic_dielectric_constant": 3.09, "static_dielectric_constant": 7.84, "mean_born_charges_e": {"B": 1.87, "Mg": 2.03, "N": -2.04, "O": -1.78}}, "notes_on_the_results": {"caution": ["In this cell, as last relaxed in r²SCAN+rVV10 by our DFT code, boron has only two neighbours within 2 Å at 4 of 25 sites. The learned potential's fast quench often leaves such atoms, which a real glass needn't have. In r²SCAN+rVV10, cells with them typically have a harmonic mode at 1,800 to 2,100 cm⁻¹, which cells without them lack."]}, "run_times": ["r²SCAN+rVV10 relaxation, perturbation theory with a field and Allen–Feldman sums in our DFT code (97 atoms): 392 s on 16 vCPUs (AMD EPYC)."]}